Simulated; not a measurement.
{"formula": "Ag14Mn2Se9", "space_group": "P-3", "property": "Bader charges", "method": {"name": "r²SCAN, with Bader's analysis of the density", "program": "our DFT code", "known_error": "In our tests on over 100 crystals, our DFT code's and VASP's mean charges of an element differed by 0.01 e in the median, and by about 0.3 e at most, in perchlorates, where our DFT code's match a calculation with all the electrons."}, "notes": ["Sites are numbered by element in the order of the structure's list, and are given only where an element's atoms differ by 0.05 e or more.", "A Bader charge is not an oxidation state: in a salt it's usually smaller, and in an alloy it also counts how the atoms share the space.", "Our own script averages the atoms' charges, and gives any maximum of the density on a bond between two like atoms of a non-metal or metalloid to those atoms.", "Electrons between the atoms, as in an electride, count as an atom's unless the density has a maximum there.", "The remaining notes are on the crystal's structure and ground state.", "r²SCAN can give a metal moments that are too large, or that the real one lacks, and can choose the wrong order."], "caution": "The crystal's structure or ground state is in some doubt; see the notes after the results.", "values": {"mean_charges_e": {"Ag": 0.31, "Mn": 1.09, "Se": -0.73}, "charges_of_unlike_sites_e": {"Se1": -0.63, "Se2": -0.75, "Se3": -0.74}, "mean_basin_volumes_Å3": {"Ag": 21.1, "Mn": 14.3, "Se": 26.7}}, "structure": {"cell": {"a": 7.723, "c": 10.912}, "sites": [["Ag", "2c", 0, 0, 0.2526], ["Ag", "6g", 0.0057, 0.3076, 0.4169], ["Ag", "6g", 0.0357, 0.3521, 0.9192], ["Mn", "2d", "1/3", "2/3", 0.263], ["Se", "1a", 0, 0, 0], ["Se", "2d", "1/3", "2/3", 0.0301], ["Se", "6g", 0.0013, 0.6452, 0.3282]], "relaxed_in": "r²SCAN", "starting_structure": "a calculated one from the Alexandria database"}, "ground_state": {"method": "r²SCAN", "program": "our DFT code", "energy_above_hull_meV_per_atom": 47, "magnetic_order": "antiferromagnetic"}, "notes_on_the_results": {"notes": ["The remaining notes are on the crystal's structure and ground state.", "The ground state's bands, in r²SCAN, touch or overlap only slightly, and that functional can close a real gap."]}, "run_times": {"this_property": ["Our DFT code, r²SCAN single point with Bader charges (50 atoms, 96 k-points, spin-polarised): 11 min on 32 vCPUs (Intel Xeon)."]}}